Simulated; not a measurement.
{"formula": "ScMg8Pd6", "space_group": "R-3", "property": "orbital make-up of the electronic states", "method": {"name": "r²SCAN, with Löwdin's projections of the states", "program": "our DFT code", "known_error": "In our tests on 61 crystals, our DFT code and VASP agreed within 0.05 eV on a centre and 1 point on a share nine times in ten, but another choice of orbitals often changes a share by 10 to 60% of itself, and typically moves a centre by 0.1 eV, or by 0.3 for an early metal's d and 0.7 for a metal's p."}, "notes": ["Our DFT code projects the states on free atoms' orbitals, made orthogonal by Löwdin's method, and our own script averages over energy, so counts and shares are approximate.", "A shell's centre is the mean energy of the middle 80% of its filled states, over all its element's atoms, and its marks are the means around their 10% and 90% points. Its count includes its share of the bonds, so a formally empty shell has one too.", "Energies are from the Fermi level, and states are counted down to −12 eV, or −17 for Sc 3d. A shell may have gaps between its marks, so its centre is a mean and needn't be a level. Weight in a distant band can pull a mark far out, and the centre too.", "Densities of states are of both spins, and are converged to about 5%, except beside narrow peaks and in dips. Those at the Fermi level are averaged over about 0.1 eV, so beside a steep edge they take in its tail.", "The d shell of Sc is wide enough to take in part of the neighbours' states, so its weight in the filled states and at the Fermi level can be too high."], "caution": "Some of these results are doubtful; see the notes after them.", "values": {"filled_shells": {"Sc 3d": {"electrons_per_atom": 1.8, "centre_eV": -2.48, "lower_mark_eV": -4.4, "upper_mark_eV": -0.3}, "Pd 4d": {"electrons_per_atom": 9.6, "centre_eV": -3.28, "lower_mark_eV": -4.3, "upper_mark_eV": -2.3}}, "states_at_the_fermi_level_per_eV_per_atom": 0.37, "mean_states_per_eV_per_atom_in_ranges_from_the_fermi_level": {"−1.5 to 0 eV": 0.33, "−0.3 to 0 eV": 0.4, "0 to 0.3 eV": 0.36, "0 to 1.5 eV": 0.41}, "shares_at_the_fermi_level_percent": {"Sc 3d": 13, "Pd 4d": 11, "the rest": 76}, "states_at_the_fermi_level_per_eV_per_atom_of_its_element": {"Sc 3d": 0.71, "Pd 4d": 0.1}}, "structure": {"cell": {"a": 7.75, "c": 16.353}, "sites": [["Sc", "3a", 0, 0, 0], ["Mg", "6c", 0, 0, 0.3344], ["Mg", "18f", 0.0032, 0.3282, 0.216], ["Pd", "18f", -0.0008, 0.6641, 0.2842]], "relaxed_in": "r²SCAN", "starting_structure": "a calculated one from the Alexandria database"}, "ground_state": {"method": "r²SCAN", "program": "our DFT code", "energy_above_hull_meV_per_atom": 69, "magnetic_order": "none"}, "notes_on_the_results": {"notes": ["Within 1.5 eV of the Fermi level the density of states, per eV and atom and averaged over about 0.1 eV, is highest (0.51) at +0.60 eV. Within 1.5 eV of the Fermi level it is lowest (0.27) at −0.80 eV.", "The rest of the states lies in shells that aren't named, such as most elements' outer s, or in no orbital, as between the atoms. At the Fermi level it is so large that the named shells are a poor description. Most metals' empty p shells aren't projected on, so their neighbours' counts and shares take in part of that weight."]}, "run_times": {"this_property": ["Our DFT code, r²SCAN single point with density of states (15 atoms, 6×6×6 k-mesh, 11×11×11 k-mesh for the density of states): 79 s on 16 vCPUs (Intel Xeon)."]}}